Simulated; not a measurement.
{"formula": "KTaSi3O9", "space_group": "P-6c2", "property": "relaxed structure and formation energy", "method": {"name": "r²SCAN", "program": "dft", "known_error": "On oxides and halides in our tests, it missed measured formation enthalpies by 0.07 eV per atom and volumes by 1% on average. Its competing phases and elements may have used any of our builds. Put on one zero, their energies agreed within 0.13 meV per atom in nine of ten, but about one magnetic run in fifty ended in another state."}, "notes": ["A learned potential took the relaxation's first steps, and DFT finished it. No distortion of lower symmetry was looked for, except any that an order of spins or orbitals brings, so the crystal may be unstable against one.", "The values with spin–orbit coupling rest on a further run, with no atom moved. All the others leave it out.", "The hull is built from a list of measured and predicted phases of these elements, in the same method. Most of those were relaxed by a learned potential and then loosely by DFT, which in a few left the potential's cell as it was.", "In our tests the cohesive energies of 22 transition metals missed by 0.4 eV per atom on average, and a compound carries its elements' errors in proportion.", "A label such as O1 counts that element's sites, in the structure's order.", "The formation energy is relative to bcc K, bcc Ta, diamond Si and O₂ molecules.", "Our list of phases has no other structure of this formula, so none was compared.", "In a wide-gap oxide of Ti, V, Nb, Ta, Mo or W, the gap in r²SCAN is typically 0 to 15% below the measured edge of absorption, by our tests.", "With spin–orbit coupling a gap in r²SCAN is usually too narrow, so it needn't be nearer the real one than the gap without."], "structure": {"cell": {"a": 6.783, "c": 9.838}, "sites": [["K", "2a", 0, 0, 0], ["Ta", "2c", "1/3", "2/3", 0], ["Si", "6k", 0.4525, 0.052, 0.25], ["O", "6k", 0.4184, 0.2739, 0.25], ["O", "12l", 0.0948, 0.429, 0.1151]], "relaxed_in": "r²SCAN", "before_relaxation": {"source": "a guess, made by putting other elements into another crystal's structure, and relaxing or resizing it with learned potentials", "space_group": "P-6c2", "cell": {"a": 6.786, "c": 9.821}, "sites": [["K", "2a", 0, 0, 0], ["Ta", "2c", "1/3", "2/3", 0], ["Si", "6k", 0.4523, 0.0517, 0.25], ["O", "6k", 0.4185, 0.2739, 0.25], ["O", "12l", 0.0952, 0.4288, 0.1152]]}}, "values": {"formation_energy_eV_per_atom": -3.015, "energy_above_hull_meV_per_atom": 0, "cohesive_energy_eV_per_atom": 6.47, "band_gap_eV": 4.88, "gap_is_direct": false, "least_direct_gap_eV": 4.9, "density_g_per_cm3": 3.8, "volume_Å3_per_atom": 14.0, "magnetic_order": "none", "formation_energy_with_spin_orbit_eV_per_atom": -3.014, "band_gap_with_spin_orbit_eV": 4.77, "least_direct_gap_with_spin_orbit_eV": 4.77, "dimensions_of_bonding": 3, "is_polar": false, "nearest_neighbours_Å": {"Si–O": 1.61, "Ta–O": 1.97, "K–O": 2.88}, "neighbours": {"K": "12 O (6 at 2.88 and 6 at 3.50 Å)", "Ta": "6 O at 1.97 Å [TaO₆ octahedron]", "Si": "4 O (2 at 1.61 and 2 at 1.63 Å) [SiO₄ tetrahedron]", "O1": "2 Si at 1.63 Å (132° apart) and 2 K at 3.50 Å", "O2": "1 Si at 1.61 Å, 1 Ta at 1.97 Å (Si–O–Ta 141°) and 1 K at 2.88 Å"}, "shortest_distances_of_other_pairs_Å": {"Si–Si": 2.99, "Ta–Si": 3.38, "K–Si": 3.81, "K–Ta": 3.92}, "lowest_mixture_of_other_formulas": [{"formula": "KTaSi2O7", "space_group": "P4/mbm", "share_of_atoms": 0.786, "formation_energy_eV_per_atom": -3.007, "structure_is_from": "the Materials Project"}, {"formula": "SiO2", "space_group": "P3_221", "share_of_atoms": 0.214, "formation_energy_eV_per_atom": -3.021, "structure_is_from": "the Materials Project"}], "energy_above_that_mixture_meV_per_atom": -5}, "notes_on_the_results": {"notes": ["Through its 6 O, Ta shares corners with 6 Si. Through its 4 O, Si shares corners with 2 Ta and 2 Si (Si–O–Si 132°). That count leaves out K.", "The relaxed crystal is itself among the listed phases, one built by analogy with a form of KGe₃TaO₉.", "No moments survive from a start with parallel spins.", "The band gap is indirect, from M to Γ. The least direct gap lies at M."]}, "run_times": {"relaxation_and_ground_state": ["The learned potential PET-MAD, first guess at the structure, which DFT may not use (28 atoms): 18 s on 4 vCPUs (AMD EPYC).", "r²SCAN single point, 3 runs (28 atoms): from 9 s (18 k-points) to 26 s (144 k-points) on 4 vCPUs (AMD EPYC), summing to 61 s.", "r²SCAN relaxation (28 atoms, 48 k-points, 5 steps): 12 s on 16 vCPUs (Intel Xeon).", "r²SCAN single point with band energies (28 atoms, 48 k-points, bands at 33 k-points): 13 s on 16 vCPUs (AMD EPYC).", "r²SCAN single point with band energies (28 atoms, 48 k-points, bands at 8 k-points): 14 s on 4 vCPUs (AMD EPYC).", "r²SCAN+SOC single point with band energies, 2 runs (28 atoms, 18 k-points): 16 s (bands at 7 k-points) and 21 s (with a search for the band edges over many further k-points) on 16 vCPUs (AMD EPYC).", "Together these used 23 vCPU-minutes."]}}